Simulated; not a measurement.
{"material": "β-AlGaO₃/β-In₀.₂₅Ga₁.₇₅O₃ on β-Ga₂O₃(001)", "family": "junctions of β-Ga₂O₃'s alloys", "design": {"substrate": "beta-Ga2O3", "face": "001", "first": "beta-AlGaO3", "second": "beta-In0.25Ga1.75O3"}, "junction": "β-AlGaO₃/β-In₀.₂₅Ga₁.₇₅O₃ on β-Ga₂O₃(001)", "structure": "β-gallia", "substrate": "β-Ga₂O₃", "face": "(001)", "method": {"program": "dft", "version": "0.2.0 for most permittivities and relaxations of superlattices", "settings": "PAW at 520 eV. Each layer is relaxed in r²SCAN as a strained bulk crystal. Its band edges are those of a dielectric-dependent hybrid, which is PBE0 with its share of exact exchange set once to the inverse of the layer's electronic permittivity in r²SCAN. r²SCAN adds the shifts from a finer k-mesh and from spin–orbit coupling. The potentials at the atoms of an r²SCAN superlattice line up the two layers, whose middles are held while the interfaces relax, and the barriers are the mean of its two interfaces'."}, "check_against_measurements": {"summary": "The barrier for electrons was compared with 10 measured junctions of β-(Al,Ga)₂O₃ on β-Ga₂O₃ (Bhuiyan et al., 2020, 2021 and 2023; Wakabayashi et al., 2018), each a valence offset from photoemission plus measured gaps, with up to 52% Al, which was rounded to eighths. Its mean error was 0.07 eV in a value and 0.12 eV in a change between two junctions, but nine of the ten come from one laboratory and are uncertain by 0.15 to 0.2 eV, and four are on (100), which isn't offered here since its calculated value depends by up to 0.2 eV on where the alloy's cell is cut. The barrier for holes, on which the type of alignment rests, failed its check, and the face's effect, alloys with In or more Al, other substrates and the gaps are unchecked.", "properties": {"barrier for electrons": {"bar": "met", "least_change_taken_as_resolved": "0.2 eV"}}, "failed": {"barrier for holes": "an error in a change of 0.133 eV, against a bar of 0.06 and 0.125 for predicting no change"}}, "warnings": "An alloy is one small ordered cell, the interfaces are undoped, and the atoms don't vibrate. Whether a layer could be grown, or would relax its strain, separate or take another structure, is untested.", "definitions": "The barrier for electrons is the second layer's conduction edge less the first's, and that for holes is the first's valence edge less the second's. Of the four methods, the last is the result, and the only one that the check against measurements speaks of. The substrate only sets the lattice in the plane. Strain is positive under tension, against a lattice that in an alloy is interpolated linearly between calculated ones.", "barriers_from_the_first_layer_into_the_second_eV": {"r²SCAN": {"electrons": -0.962, "holes": 0.146}, "HSE06": {"electrons": -0.929, "holes": 0.119}, "dielectric-dependent hybrid": {"electrons": -1.066, "holes": -0.116}, "that hybrid with spin–orbit coupling": {"electrons": -1.065, "holes": -0.116}}, "calculated_alignment": "straddling (type I)", "layers": [{"material": "β-AlGaO₃", "is_an_ordered_model_of_an_alloy": true, "strains_along_the_cell_vectors_in_the_plane_percent": [1.85, 2.19], "principal_strains_in_the_plane_percent": [1.85, 2.19], "strain_along_the_growth_percent": -1.2, "mean_bonds_A": {"Al–O": 1.953, "Ga–O in tetrahedra": 1.854}, "electronic_permittivity_r2scan": 3.37, "share_of_exact_exchange": 0.297, "orbitals_of_the_edges_r2scan": {"valence": {"O 2p": 0.987, "Ga 3d": 0.01}, "conduction": {"O 2s": 0.306, "O 2p": 0.055, "Al 3s": 0.208, "Ga 4s": 0.427}}, "gap_eV": {"r²SCAN": 3.703, "HSE06": 4.825, "dielectric-dependent hybrid": 6.044, "that hybrid with spin–orbit coupling": 6.044}, "structure_before_relaxing_A": {"symbols": ["O", "O", "O", "O", "O", "O", "O", "O", "O", "O", "O", "O", "Al", "Al", "Al", "Al", "Ga", "Ga", "Ga", "Ga"], "cell": [[12.254, 0.0, 0.0], [0.0, 3.039, 0.0], [-1.359069, 0.0, 5.479847]], "positions": [[1.872412, 0.0, 0.602783], [7.999412, 1.5195, 0.602783], [5.728703, 0.0, 1.408321], [11.855703, 1.5195, 1.408321], [9.540145, 0.0, 2.394693], [3.413145, 1.5195, 2.394693], [1.354786, 0.0, 3.085154], [7.481786, 1.5195, 3.085154], [5.166228, 0.0, 4.071526], [-0.960772, 1.5195, 4.071526], [9.022519, 0.0, 4.877064], [2.895519, 1.5195, 4.877064], [7.660892, 0.0, 1.720672], [1.533892, 1.5195, 1.720672], [3.234039, 0.0, 3.759175], [9.361039, 1.5195, 3.759175], [10.872531, 0.0, 1.123369], [4.745531, 1.5195, 1.123369], [0.0224, 0.0, 4.356478], [6.1494, 1.5195, 4.356478]]}, "structure_after_relaxing_A": {"symbols": ["O", "O", "O", "O", "O", "O", "O", "O", "O", "O", "O", "O", "Al", "Al", "Al", "Al", "Ga", "Ga", "Ga", "Ga"], "cell": [[12.254, 0.0, 0.0], [0.0, 3.039, 0.0], [-1.439284, 0.0, 5.479322]], "positions": [[1.796307, -0.0, 0.633096], [7.923307, 1.5195, 0.633096], [5.776248, -0.0, 1.439448], [11.903248, 1.5195, 1.439448], [9.463234, 0.0, 2.381078], [3.336234, 1.5195, 2.381078], [1.351483, -0.0, 3.098244], [7.478483, 1.5195, 3.098244], [5.038468, -0.0, 4.039874], [-1.088532, 1.5195, 4.039874], [9.01841, 0.0, 4.846226], [2.89141, 1.5195, 4.846226], [7.634538, -0.0, 1.730602], [1.507538, 1.5195, 1.730602], [3.180178, 0.0, 3.74872], [9.307178, 1.5195, 3.74872], [10.885902, -0.0, 1.147825], [4.758902, 1.5195, 1.147825], [-0.071186, 0.0, 4.331497], [6.055814, 1.5195, 4.331497]]}}, {"material": "β-In₀.₂₅Ga₁.₇₅O₃", "is_an_ordered_model_of_an_alloy": true, "strains_along_the_cell_vectors_in_the_plane_percent": [-1.46, -1.52], "principal_strains_in_the_plane_percent": [-1.52, -1.46], "strain_along_the_growth_percent": 1.17, "mean_bonds_A": {"In–O": 2.132, "Ga–O": 1.998, "Ga–O in tetrahedra": 1.841}, "electronic_permittivity_r2scan": 3.8, "share_of_exact_exchange": 0.263, "orbitals_of_the_edges_r2scan": {"valence": {"O 2p": 0.981, "Ga 4p": 0.006, "Ga 3d": 0.006}, "conduction": {"O 2s": 0.312, "O 2p": 0.015, "In 5s": 0.109, "Ga 4s": 0.548, "Ga 4p": 0.015}}, "gap_eV": {"r²SCAN": 2.886, "HSE06": 4.015, "dielectric-dependent hybrid": 4.862, "that hybrid with spin–orbit coupling": 4.863}, "structure_before_relaxing_A": {"symbols": ["O", "O", "O", "O", "O", "O", "O", "O", "O", "O", "O", "O", "In", "Ga", "Ga", "Ga", "Ga", "Ga", "Ga", "Ga"], "cell": [[12.254, 0.0, 0.0], [0.0, 3.039, 0.0], [-1.362959, 0.0, 5.754953]], "positions": [[1.871985, 0.0, 0.633045], [7.998985, 1.5195, 0.633045], [5.727704, 0.0, 1.479023], [11.854704, 1.5195, 1.479023], [9.538445, 0.0, 2.514914], [3.411445, 1.5195, 2.514914], [1.352596, 0.0, 3.240038], [7.479596, 1.5195, 3.240038], [5.163338, 0.0, 4.27593], [-0.963662, 1.5195, 4.27593], [9.019057, 0.0, 5.121908], [2.892057, 1.5195, 5.121908], [7.659671, 0.0, 1.807055], [1.532671, 1.5195, 1.807055], [3.23137, 0.0, 3.947898], [9.35837, 1.5195, 3.947898], [10.871733, 0.0, 1.179765], [4.744733, 1.5195, 1.179765], [0.019308, 0.0, 4.575187], [6.146308, 1.5195, 4.575187]]}, "structure_after_relaxing_A": {"symbols": ["O", "O", "O", "O", "O", "O", "O", "O", "O", "O", "O", "O", "In", "Ga", "Ga", "Ga", "Ga", "Ga", "Ga", "Ga"], "cell": [[12.254, 0.0, 0.0], [0.0, 3.039, 0.0], [-1.348804, 0.0, 5.770142]], "positions": [[1.914232, -0.0, 0.655582], [8.081377, 1.5195, 0.494551], [5.555045, -0.0, 1.369079], [11.887179, 1.5195, 1.488186], [9.664921, 0.0, 2.616802], [3.373183, 1.5195, 2.511165], [1.341312, -0.0, 3.234414], [7.525289, 1.5195, 3.375339], [5.130381, -0.0, 4.235739], [-0.883006, 1.5195, 4.35643], [9.134903, -0.0, 5.192233], [2.839735, 1.5195, 5.059643], [7.617232, -0.0, 1.838399], [1.504669, 1.5195, 1.83345], [3.221014, 0.0, 3.899001], [9.467728, 1.5195, 4.037418], [10.899657, -0.0, 1.215373], [4.568241, 1.5195, 1.082777], [0.099043, -0.0, 4.63752], [6.109826, 1.5195, 4.568321]]}}], "superlattice": {"thicknesses_A": {"β-AlGaO₃": 13.7, "β-In₀.₂₅Ga₁.₇₅O₃": 14.4}, "atoms_held": [1, 4, 7, 10, 13, 16, 19, 21, 23, 25, 26, 28, 31, 34, 37, 39, 41, 44, 46, 48, 51, 53, 54, 56, 58, 60, 63, 66, 69, 72, 75, 78, 80, 82, 85, 88, 91, 93, 95, 98], "structure_before_relaxing_A": {"symbols": ["O", "O", "O", "O", "O", "O", "O", "O", "O", "O", "O", "O", "O", "O", "O", "O", "O", "O", "O", "O", "O", "O", "O", "O", "O", "O", "O", "O", "O", "O", "Al", "Al", "Al", "Al", "Al", "Al", "Al", "Al", "Al", "Al", "Ga", "Ga", "Ga", "Ga", "Ga", "Ga", "Ga", "Ga", "Ga", "Ga", "O", "O", "O", "O", "O", "O", "O", "O", "O", "O", "O", "O", "O", "O", "O", "O", "O", "O", "O", "O", "O", "O", "O", "O", "O", "O", "O", "O", "O", "O", "In", "In", "Ga", "Ga", "Ga", "Ga", "Ga", "Ga", "Ga", "Ga", "Ga", "Ga", "Ga", "Ga", "Ga", "Ga", "Ga", "Ga", "Ga", "Ga"], "cell": [[12.254, 0.0, 0.0], [0.0, 3.039, 0.0], [5.28378, 0.0, 28.12366]], "positions": [[1.796307, 0.0, 0.633096], [12.611023, 0.0, 6.112418], [11.171739, 0.0, 11.59174], [7.923307, 1.5195, 0.633096], [6.484023, 1.5195, 6.112418], [5.044739, 1.5195, 11.59174], [5.776248, 0.0, 1.439448], [4.336964, 0.0, 6.91877], [2.89768, 0.0, 12.398092], [11.903248, 1.5195, 1.439448], [10.463964, 1.5195, 6.91877], [9.02468, 1.5195, 12.398092], [9.463234, 0.0, 2.381078], [8.02395, 0.0, 7.8604], [6.584666, 0.0, 13.339722], [3.336234, 1.5195, 2.381078], [1.89695, 1.5195, 7.8604], [12.711666, 1.5195, 13.339722], [1.351483, 0.0, 3.098244], [12.166199, 0.0, 8.577566], [7.478483, 1.5195, 3.098244], [6.039199, 1.5195, 8.577566], [5.038468, 0.0, 4.039874], [3.599184, 0.0, 9.519196], [11.165468, 1.5195, 4.039874], [9.726184, 1.5195, 9.519196], [9.01841, 0.0, 4.846226], [7.579126, 0.0, 10.325548], [2.89141, 1.5195, 4.846226], [13.706126, 1.5195, 10.325548], [7.634538, 0.0, 1.730602], [6.195254, 0.0, 7.209924], [4.75597, 0.0, 12.689246], [1.507538, 1.5195, 1.730602], [12.322254, 1.5195, 7.209924], [10.88297, 1.5195, 12.689246], [3.180178, 0.0, 3.74872], [1.740894, 0.0, 9.228042], [9.307178, 1.5195, 3.74872], [7.867894, 1.5195, 9.228042], [10.885902, 0.0, 1.147825], [9.446618, 0.0, 6.627147], [8.007334, 0.0, 12.106469], [4.758902, 1.5195, 1.147825], [3.319618, 1.5195, 6.627147], [14.134334, 1.5195, 12.106469], [12.182814, 0.0, 4.331497], [10.74353, 0.0, 9.810819], [6.055814, 1.5195, 4.331497], [4.61653, 1.5195, 9.810819], [9.89562, 0.0, 17.238958], [8.546816, 0.0, 23.0091], [3.808765, 1.5195, 17.077927], [14.713961, 1.5195, 22.848069], [13.536433, 0.0, 17.952455], [12.187629, 0.0, 23.722597], [7.614567, 1.5195, 18.071562], [6.265763, 1.5195, 23.841704], [5.392309, 0.0, 19.200178], [16.297505, 0.0, 24.97032], [11.354571, 1.5195, 19.094541], [10.005767, 1.5195, 24.864683], [10.671504, 0.0, 14.047648], [9.3227, 0.0, 19.81779], [7.973896, 0.0, 25.587932], [4.601481, 1.5195, 14.188573], [15.506677, 1.5195, 19.958715], [14.157873, 1.5195, 25.728857], [14.460573, 0.0, 15.048973], [13.111769, 0.0, 20.819115], [11.762965, 0.0, 26.589257], [8.447186, 1.5195, 15.169664], [7.098382, 1.5195, 20.939806], [5.749578, 1.5195, 26.709948], [6.211095, 0.0, 16.005467], [4.862291, 0.0, 21.775609], [15.767487, 0.0, 27.545751], [12.169927, 1.5195, 15.872877], [10.821123, 1.5195, 21.643019], [9.472319, 1.5195, 27.413161], [15.59862, 0.0, 18.421775], [14.249816, 0.0, 24.191917], [9.486057, 1.5195, 18.416826], [8.137253, 1.5195, 24.186968], [12.551206, 0.0, 14.712235], [11.202402, 0.0, 20.482377], [9.853598, 0.0, 26.252519], [6.54392, 1.5195, 14.850652], [5.195116, 1.5195, 20.620794], [16.100312, 1.5195, 26.390936], [6.627045, 0.0, 17.798749], [5.278241, 0.0, 23.568891], [12.549629, 1.5195, 17.666153], [11.200825, 1.5195, 23.436295], [9.429235, 0.0, 15.450754], [8.080431, 0.0, 21.220896], [6.731627, 0.0, 26.991038], [3.186018, 1.5195, 15.381555], [14.091214, 1.5195, 21.151697], [12.74241, 1.5195, 26.921839]]}, "structure_after_relaxing_A": {"symbols": ["O", "O", "O", "O", "O", "O", "O", "O", "O", "O", "O", "O", "O", "O", "O", "O", "O", "O", "O", "O", "O", "O", "O", "O", "O", "O", "O", "O", "O", "O", "Al", "Al", "Al", "Al", "Al", "Al", "Al", "Al", "Al", "Al", "Ga", "Ga", "Ga", "Ga", "Ga", "Ga", "Ga", "Ga", "Ga", "Ga", "O", "O", "O", "O", "O", "O", "O", "O", "O", "O", "O", "O", "O", "O", "O", "O", "O", "O", "O", "O", "O", "O", "O", "O", "O", "O", "O", "O", "O", "O", "In", "In", "Ga", "Ga", "Ga", "Ga", "Ga", "Ga", "Ga", "Ga", "Ga", "Ga", "Ga", "Ga", "Ga", "Ga", "Ga", "Ga", "Ga", "Ga"], "cell": [[12.254, 0.0, 0.0], [0.0, 3.039, 0.0], [5.28378, 0.0, 28.12366]], "positions": [[1.820129, 0.0, 0.628693], [12.611023, 0.0, 6.112418], [11.154531, -0.0, 11.602875], [7.906995, 1.5195, 0.633491], [6.484023, 1.5195, 6.112418], [5.054301, 1.5195, 11.610612], [5.764957, 0.0, 1.395928], [4.336964, 0.0, 6.91877], [2.905378, -0.0, 12.428934], [11.914812, 1.5195, 1.433891], [10.463964, 1.5195, 6.91877], [9.007293, 1.5195, 12.421474], [9.460214, 0.0, 2.378272], [8.02395, 0.0, 7.8604], [6.606176, -0.0, 13.376282], [3.341177, 1.5195, 2.377031], [1.89695, 1.5195, 7.8604], [12.717329, 1.5195, 13.32561], [1.353286, 0.0, 3.094701], [12.166199, 0.0, 8.577566], [7.473122, 1.5195, 3.09193], [6.039199, 1.5195, 8.577566], [5.042654, 0.0, 4.02734], [3.599184, 0.0, 9.519196], [11.165265, 1.5195, 4.03296], [9.726184, 1.5195, 9.519196], [9.01841, 0.0, 4.846226], [7.580792, -0.0, 10.331316], [2.89141, 1.5195, 4.846226], [13.713815, 1.5195, 10.329397], [7.62597, -0.0, 1.730317], [6.195254, 0.0, 7.209924], [4.772816, -0.0, 12.726357], [1.518096, 1.5195, 1.723165], [12.322254, 1.5195, 7.209924], [10.858428, 1.5195, 12.708729], [3.181624, 0.0, 3.747417], [1.740894, 0.0, 9.228042], [9.306538, 1.5195, 3.74905], [7.867894, 1.5195, 9.228042], [10.895978, -0.0, 1.158558], [9.446618, 0.0, 6.627147], [8.005596, -0.0, 12.120787], [4.740658, 1.5195, 1.118173], [3.319618, 1.5195, 6.627147], [14.150945, 1.5195, 12.110777], [12.182814, 0.0, 4.331497], [10.74264, -0.0, 9.820613], [6.055814, 1.5195, 4.331497], [4.620686, 1.5195, 9.827307], [9.877593, 0.0, 17.229105], [8.546816, 0.0, 23.0091], [3.825372, 1.5195, 17.069052], [14.713961, 1.5195, 22.848069], [13.536433, 0.0, 17.952455], [12.183596, 0.0, 23.715563], [7.614567, 1.5195, 18.071562], [6.271914, 1.5195, 23.850697], [5.392309, 0.0, 19.200178], [16.281437, 0.0, 24.949993], [11.354571, 1.5195, 19.094541], [10.014538, 1.5195, 24.87673], [10.68878, 0.0, 14.053123], [9.3227, 0.0, 19.81779], [7.997763, -0.0, 25.610401], [4.597563, 1.5195, 14.072432], [15.506677, 1.5195, 19.958715], [14.1469, 1.5195, 25.746416], [14.469035, -0.0, 15.103487], [13.111769, 0.0, 20.819115], [11.801445, 0.0, 26.590896], [8.408337, 1.5195, 15.151572], [7.098382, 1.5195, 20.939806], [5.725632, 1.5195, 26.665032], [6.17982, -0.0, 15.990566], [4.862291, 0.0, 21.775609], [15.727427, 0.0, 27.509847], [12.161538, 1.5195, 15.88444], [10.821123, 1.5195, 21.643019], [9.558466, 1.5195, 27.460873], [15.59862, 0.0, 18.421775], [14.231094, -0.0, 24.193475], [9.486057, 1.5195, 18.416826], [8.150228, 1.5195, 24.191667], [12.565202, -0.0, 14.741031], [11.202402, 0.0, 20.482377], [9.885381, -0.0, 26.277124], [6.486339, 1.5195, 14.824562], [5.195116, 1.5195, 20.620794], [16.083414, 1.5195, 26.353695], [6.621907, 0.0, 17.786431], [5.278241, 0.0, 23.568891], [12.555827, 1.5195, 17.669877], [11.200825, 1.5195, 23.436295], [9.411224, 0.0, 15.4376], [8.080431, 0.0, 21.220896], [6.706386, 0.0, 26.959869], [3.23516, 1.5195, 15.348381], [14.091214, 1.5195, 21.151697], [12.759673, 1.5195, 26.985034]]}}, "run_times": ["r²SCAN relaxation of a strained layer in the DFT code, 2 runs (20 atoms): 17 to 48 s each on 16 vCPUs (AMD EPYC).", "r²SCAN bands and permittivity of a strained layer in the DFT code, 2 runs (20 atoms): 202 to 403 s each on 16 vCPUs (AMD EPYC).", "r²SCAN, HSE06, dielectric-dependent hybrid and spin–orbit levels of a strained layer in the DFT code, 2 runs (20 atoms): 48 to 144 s each on 16 vCPUs (AMD EPYC, Intel Xeon).", "r²SCAN relaxation of the superlattice (100 atoms): 202 s on 16 vCPUs (AMD EPYC)."]}